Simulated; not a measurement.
{"formula": "FePdIrO6", "space_group": "P-31c", "property": "Mössbauer parameters", "of": {"nucleus": "193Ir"}, "method": {"name": "r²SCAN", "program": "dft", "known_error": "These runs use the DFT code's usual PAW data, as the ground state did."}, "notes": ["The hyperfine field rests on the calculated magnetic order, leaves out its orbital and dipolar parts, which can be as large, and isn't given as a value. It has hardly been tested at this nucleus, and may be several times off.", "Spin–orbit coupling is left out, which can move the gradients at and beside Ir. In our tests it moved some heavy elements' by next to nothing, and Bi's in Bi₂Se₃ by over half.", "The gradients are those of the magnetic state, whose order, uneven filling of the orbitals or slight distortion can give a site a gradient or an asymmetry that the structure's symmetry forbids.", "The gradient at Ir depends on how its open d shell is filled, which spin–orbit coupling, left out here, can change. In our tests on four salts of Fe with nearly degenerate d orbitals, the splittings were mostly 1.6 to 3 times too large.", "The remaining notes are on the crystal's structure and ground state.", "The magnetic orders were compared without spin–orbit coupling, which is strong on Ir, and can change which is lowest.", "r²SCAN+U can choose the wrong magnetic order, or give one to a crystal that really has none."], "caution": "The crystal's structure or ground state is in some doubt; see the notes after the results.", "values": {"sites": {"Ir": {"isomer_shift_mm_per_s": 0.09, "quadrupole_splitting_mm_per_s": 1.93, "Vzz_1e21_V_per_m2": 12.5, "asymmetry": 0, "Vzz_axis": "along c", "contact_hyperfine_field_T": null}}}, "structure": {"cell": {"a": 5.028, "c": 8.585}, "sites": [["Fe", "2c", "1/3", "2/3", 0.25], ["Pd", "2b", 0, 0, 0], ["Ir", "2d", "2/3", "1/3", 0.25], ["O", "12i", 0.0034, 0.3489, 0.6268]], "relaxed_in": "r²SCAN+U (U = 2.5 eV on Fe)", "starting_structure": "a calculated one from the Alexandria database"}, "ground_state": {"method": "r²SCAN+U", "program": "dft", "energy_above_hull_meV_per_atom": 84, "magnetic_order": "ferrimagnetic"}, "notes_on_the_results": {"notes": ["The parameters are for atoms at rest. Velocities are for the γ ray of 73 keV. They are calculated without the U, on the structure and in the magnetic order that r²SCAN+U gave. The splitting has the sign of eQVzz, for the ground level's tabulated quadrupole moment Q of +751 mb (Stone, IAEA, INDC(NDS)-0833, 2021).", "At Ir the calculation gives a contact hyperfine field of +60.0 T, counted as positive along the crystal's net spin moment.", "By Löwdin's projections in the DFT code, Ir's d orbitals hold 6.76 electrons, and dxy + dx²−y² − (dxz + dyz)/2 − dz² is +0.09, with z along the axis of Vzz. These counts move charge from anions to cations, so they compare only between sites with like neighbours, and to about 0.03 electron. A positive imbalance makes Vzz more positive, but uneven p orbitals, which aren't counted, often outweigh it.", "The isomer shift is against Ir metal, from the density at the nucleus by a straight line that is fitted to the measured shifts of 7 sites. So few sites make the known error itself unsure, and five of them are complex ions, which we calculated in salts of our own choice.", "The remaining notes are on the crystal's structure and ground state.", "The electrons with a U may settle in several states, and this is the lowest that a search found in this cell.", "The crystal comes out as a metal with its U, which suits insulators: a U favours moments, and an order of charges or orbitals that would open a gap can be missed."]}, "run_times": {"this_property": ["r²SCAN single point with electric field gradients (18 atoms, 1,296 k-points, spin-polarised): 1.9 min on 16 vCPUs (Intel Xeon).", "r²SCAN single point with electric field gradients on a coarser k-mesh as a check (18 atoms, 600 k-points, spin-polarised): 92 s on 4 vCPUs (Intel Xeon).", "r²SCAN single point (18 atoms, 75 k-points, spin-polarised): 29 s on 4 vCPUs (AMD EPYC).", "r²SCAN single point, 2 runs (18 atoms, 600 k-points, spin-polarised): 42 to 48 s each on 16 vCPUs (AMD EPYC).", "Together these used 62 vCPU-minutes."]}}